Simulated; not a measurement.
{"formula": "NaCa2IO6", "space_group": "P2_1/c", "property": "point defect", "of": {"defect": "N on O's site", "site": ["O", "4e", 0.1769, 0.1749, 0.4543]}, "method": {"name": "HSE06 supercell at one k-point, with the atoms held where r²SCAN left them after a search in PBEsol, and corrected for its size", "program": "VASP 6.6.1, with our DFT code for the band gap and the permittivities, and pydefect 0.10.1 for the correction"}, "notes": ["VASP then ran HSE06 on three of the defect's structures and on the perfect cell, with the atoms held. Those are the states that were stable in r²SCAN or might become so, and the hybrid hasn't tested any other charge. The valence-band top is the perfect cell's highest level, moved by r²SCAN's step from its k-point to the true top, and the gap of 4.9 eV is HSE06's by our DFT code. These values leave out spin–orbit coupling, which hardly changes the ground state's gap.", "Each charge's spin was chosen at a k-point that splits degenerate levels, and in PBEsol unless another came close there, so a higher one may be the true one. Only the nearest neighbours are listed, so longer bonds may be left out.", "The remaining notes are on the crystal's structure and ground state.", "The gap in r²SCAN is typically 20 to 30% too narrow, by our tests."], "caution": "Some of these results are doubtful; see the notes after them.", "structure": {"cell": {"a": 5.517, "b": 5.797, "c": 9.566, "beta": 124.07}, "sites": [["Na", "2a", 0, 0, 0], ["Ca", "4e", 0.2246, 0.0593, 0.7436], ["I", "2d", 0.5, 0, 0.5], ["O", "4e", 0.1769, 0.1749, 0.4543], ["O", "4e", 0.2636, 0.7333, 0.4276], ["O", "4e", 0.3933, 0.0565, 0.2789]], "relaxed_in": "r²SCAN", "starting_structure": "a calculated one from the Materials Project"}, "values": {"host_band_gap_eV": 4.89, "stable_charges": [1, 0, -1], "transition_levels": [{"charges": "+1/0", "above_valence_band_eV": 1.39, "below_conduction_band_eV": 3.5}, {"charges": "0/-1", "above_valence_band_eV": 2.61, "below_conduction_band_eV": 2.28}]}, "ground_state": {"method": "r²SCAN", "program": "our DFT code", "energy_above_hull_meV_per_atom": 0, "magnetic_order": "none"}, "notes_on_the_results": {"notes": ["Charges from +1 to −1 were calculated, in a supercell of 80 atoms whose images lie 11.0 Å apart. There, at one mean-value k-point, away from Γ, VASP relaxed 13 defect structures with PBEsol, and then, with r²SCAN, the best at each charge that the defect held. A relaxation stops, often at its first step in the second functional, once it is predicted to gain under 4 meV more in the first or 8 meV in the second, and that gain is counted. One that runs out of steps may have up to 50 meV left. The size correction (after Kumagai and Oba) uses a static permittivity of 8.8 to 12.4 by axis. Of three sites it is on the one that is lowest at a charge of −1, by 0.04 and 0.10 eV in PBEsol. Its other charges were started only there, and on another site its levels may differ.", "As the Fermi level rises through the gap, the defect's charge goes from +1 to 0, then −1. (+1/0) lies 1.39 eV above the valence-band top and 3.50 eV below the conduction-band bottom. (0/−1) lies 2.61 eV above the valence-band top and 2.28 eV below the conduction-band bottom.", "Counting from the valence-band top, the study from r²SCAN's energies, in the same gap, has (+1/0) at 1.43 eV; (0/−1) at 2.65 eV.", "At a charge of −1, it has 1 I at 1.86 Å, 1 Na at 2.26 Å and 3 Ca at 2.36 to 2.57 Å, where O had 1 I at 1.88 Å, 1 Na at 2.27 Å and 3 Ca at 2.37 to 2.71 Å. At a charge of 0, with one unpaired electron and 80% of the atoms' spin on one N, it has 1 I at 1.95 Å, 1 Na at 2.29 Å and 3 Ca at 2.51 to 2.73 Å, where O had 1 I at 1.88 Å, 1 Na at 2.27 Å and 3 Ca at 2.37 to 2.71 Å. At a charge of +1, with two unpaired electrons and 79% of the atoms' spin on one N, it has 1 I at 2.02 Å, 1 Na at 2.34 Å and 2 Ca at 2.62 to 2.79 Å, where O had 1 I at 1.88 Å, 1 Na at 2.27 Å and 2 Ca at 2.37 to 2.66 Å.", "HSE06 often makes so wide a gap too narrow, by a few tenths of an eV or, in the widest, by over 2 eV, so levels may lie further from one edge or both than is given, and one just inside the true gap may be missed."], "on_the_method": {"known_error": "Only two deep acceptors' levels were checked, which were 0.06 and 0.13 eV deeper than measured."}}, "run_times": {"this_property": ["Our DFT code, r²SCAN single point (20 atoms, 36 k-points): 14 s on 4 vCPUs (Intel Xeon).", "Our DFT code, HSE06 single point with band energies (20 atoms, 24 k-points, bands at 3 k-points): 67 s on 16 vCPUs (Intel Xeon).", "Our DFT code, r²SCAN single point with band energies (20 atoms, 72 k-points, bands at 4 k-points): 19 s on 4 vCPUs (Intel Xeon).", "Our DFT code, r²SCAN DFPT Γ-point phonons, permittivity and Born charges with their ground state (20 atoms, 36 k-points, further k-points of its own for the field's response): 41 s on 16 vCPUs (AMD EPYC).", "pydefect, finite-size charge corrections, 14 runs: 1 to 3 s each on 4 vCPUs (AMD EPYC), summing to 31 s.", "Its runs, timed or not, include those on the perfect crystal, and the semilocal search for the defect's structures."]}}